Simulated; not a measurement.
{"formula": "AgInS2", "space_group": "R-3m", "property": "Seebeck coefficient against doping and temperature", "of": {"carriers": "holes"}, "method": {"name": "Boltzmann equation at a constant relaxation time, on r²SCAN's bands with spin–orbit coupling", "program": "The DFT code and BoltzTraP2 26.3.1", "known_error": "In our tests on 18 doped crystals with gaps under 1 eV in r²SCAN, it missed 76 measured coefficients by 24 μV/K in the median, and nine in ten by under 100."}, "notes": ["BoltzTraP2 interpolated the bands from 526 k-points that symmetry leaves distinct, and misses further points near the edges by about 1 meV.", "The undoped values hang on the gap, and the coefficient above all on the assumption that electrons and holes have the same relaxation time. At 300 K they hold only for a perfect crystal, since a real one's defects can outnumber so few carriers.", "Each mass is that of one parabolic band with as many holes and the same conductivity or Seebeck coefficient. Those are of the holes alone, and count the undoped crystal's own among them.", "The values without an axis are for grains of all orientations side by side.", "While one sign of carrier conducts, the coefficient depends on how the relaxation time changes with energy, and not on its length. The second set of values has scattering in proportion to the density of states, which in doped crystals missed measurements by more, nearly always falling short, and sometimes had the wrong sign.", "Doping only moves the Fermi level in the static crystal's bands, which is crude at 10²¹ per cm³. Phonon drag and polarons are left out, and whether the crystal can be so doped or so heated isn't calculated.", "The remaining notes are on the crystal's structure and ground state.", "The measured crystal that matches it was made under high pressure, and may be only metastable at normal pressure.", "A real form can lie above another if it is made at high pressure or temperature. DFT can also misrank two forms, as r²SCAN puts rutile above anatase, and hcp Co above bcc.", "r²SCAN puts Cu's and Ag's filled d levels too high, so such a compound's gap is typically 0.6 to 1.1 eV too narrow, and can close."], "caution": "Some of these results are doubtful; see the notes after them.", "values": {"net_doping_per_cm3": [1e+18, 1e+19, 1e+20, 1e+21], "seebeck_coefficient_microvolt_per_K": {"300 K": [677, 483, 286, 96], "600 K": [29, 339, 349, 160], "900 K": [-2, 53, 314, 204]}, "seebeck_coefficient_with_scattering_by_density_of_states_microvolt_per_K": {"300 K": [622, 469, 274, 91], "600 K": [-337, -183, 302, 135], "900 K": [-248, -245, -29, 164]}, "seebeck_coefficient_by_axis_microvolt_per_K": {"a": {"300 K": [675, 482, 285, 97], "600 K": [-46, 288, 351, 165], "900 K": [-52, 0, 298, 211]}, "c": {"300 K": [680, 484, 287, 96], "600 K": [162, 407, 347, 154], "900 K": [92, 147, 334, 194]}}, "conductivity_over_relaxation_time_1e18_per_ohm_m_s": {"300 K": [0.056, 0.55, 5.5, 53], "600 K": [0.6, 0.76, 5.3, 51], "900 K": [3.5, 3.4, 5.9, 49]}, "conductivity_over_relaxation_time_by_axis_1e18_per_ohm_m_s": {"a": {"300 K": [0.044, 0.44, 4.4, 42], "600 K": [0.57, 0.65, 4.2, 41], "900 K": [3.4, 3.2, 5.0, 41]}, "c": {"300 K": [0.078, 0.78, 7.8, 75], "600 K": [0.65, 0.99, 7.4, 71], "900 K": [3.6, 3.7, 7.8, 66]}}, "undoped_seebeck_coefficient_microvolt_per_K": {"300 K": -42, "600 K": -17, "900 K": -8}, "undoped_seebeck_coefficient_with_scattering_by_density_of_states_microvolt_per_K": {"300 K": -630, "600 K": -342, "900 K": -249}, "undoped_seebeck_coefficient_by_axis_microvolt_per_K": {"a": {"300 K": -171, "600 K": -89, "900 K": -57}, "c": {"300 K": 195, "600 K": 115, "900 K": 86}}, "undoped_conductivity_over_relaxation_time_1e18_per_ohm_m_s": {"300 K": 0.0056, "600 K": 0.61, "900 K": 3.5}, "undoped_conductivity_over_relaxation_time_by_axis_1e18_per_ohm_m_s": {"a": {"300 K": 0.0054, "600 K": 0.59, "900 K": 3.4}, "c": {"300 K": 0.0059, "600 K": 0.64, "900 K": 3.6}}, "undoped_carriers_of_each_sign_per_cm3": {"300 K": 4.1e+16, "600 K": 4.5e+18, "900 K": 2.6e+19}, "fermi_level_below_the_valence_band_top_eV": {"300 K": [-0.15, -0.09, -0.03, 0.07], "600 K": [-0.26, -0.21, -0.1, 0.05], "900 K": [-0.29, -0.28, -0.18, 0.02]}, "conductivity_mass_in_electron_masses": {"300 K": [0.51, 0.51, 0.51, 0.53], "600 K": [0.53, 0.53, 0.54, 0.55], "900 K": [0.56, 0.56, 0.56, 0.57]}, "seebeck_mass_in_electron_masses": {"300 K": [4.3, 4.3, 4.2, 3.4], "600 K": [3.6, 3.6, 3.6, 3.4], "900 K": [3.4, 3.4, 3.4, 3.3]}, "highest_power_factor_over_relaxation_time_1e10_W_per_m_K2_s": {"300 K": 62, "600 K": 130, "900 K": 200}, "doping_at_that_power_factor_per_cm3": {"300 K": 4e+20, "600 K": 1e+21, "900 K": 1e+21}, "seebeck_coefficient_at_that_power_factor_microvolt_per_K": {"300 K": 166, "600 K": 160, "900 K": 204}, "gap_of_these_bands_eV": 0.4}, "structure": {"cell": {"a": 3.787, "c": 19.266}, "sites": [["Ag", "3a", 0, 0, 0], ["In", "3b", 0, 0, 0.5], ["S", "6c", 0, 0, 0.2442]], "relaxed_in": "r²SCAN", "starting_structure": "a calculated one from the Materials Project"}, "ground_state": {"method": "r²SCAN", "program": "dft", "energy_above_hull_meV_per_atom": 44, "magnetic_order": "none"}, "notes_on_the_results": {"notes": ["The undoped crystal's own electrons and holes change the coefficient by 10 μV/K or more up to 10¹⁹ per cm³ at 600 K and up to 10²⁰ at 900 K, and the second set's often at heavier doping and lower temperature too. Those values, of which some even have their sign reversed, hang on the gap, and on giving electrons and holes the same relaxation time. r²SCAN usually makes a gap too narrow. HSE06 gives these bands a gap of 0.90 eV.", "The bands have a gap of 0.40 eV, against a gap of 0.40 eV without spin–orbit coupling.", "Within 0.3 eV of their top, the valence bands have maxima at a point near k = (0.18, 0.26, 0.17) (6 valleys), at the zone-boundary point k = (0, 0.5, 1) (3 valleys, 0.16 eV lower) and at Γ (one valley, 0.26 eV lower). Here k is in the reciprocal axes of the conventional cell. Valleys with a barrier of under 15 meV between them count as one.", "The highest power factor is sought among the dopings of 10¹⁷ to 10²¹ per cm³ that give the coefficient the carriers' own sign, and leave the Fermi level within 0.5 eV of the gap. At 600 and 900 K it is still rising at one of those limits.", "The remaining notes are on the crystal's structure and ground state.", "The crystal lies 44 meV per atom above another structure of this formula, a measured one (COD 1509402) in space group I-42d."]}, "run_times": {"this_property": ["r²SCAN+SOC single point with band energies (4 atoms, 256 k-points, bands at 58 k-points): 15 s on 4 vCPUs (AMD EPYC).", "r²SCAN+SOC single point with band energies, 2 runs (4 atoms, 256 k-points): 11 s (bands at 264 k-points) and 12 s (bands at 240 k-points) on 16 vCPUs (AMD EPYC).", "BoltzTraP2, band interpolation and Boltzmann transport (4 atoms, 5 bands, 526 irreducible k-points): 10 s on 4 vCPUs (Intel Xeon).", "BoltzTraP2, band interpolation and search for valleys (4 atoms, 5 bands, 526 irreducible k-points): 4 s on 4 vCPUs (Intel Xeon).", "Together these used 8.1 vCPU-minutes."]}}